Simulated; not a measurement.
{"formula": "NaCO2Br", "space_group": "C2/m", "property": "spin–orbit splittings at the band edges", "method": {"name": "r²SCAN with spin–orbit coupling", "program": "dft", "known_error": "In our tests on 11 semiconductors with no atom heavier than tellurium, r²SCAN's split-off energies were typically 5% under the measured ones (in Carrier and Wei, arXiv:cond-mat/0403409), while its gaps are usually too narrow, and its spin splittings have had only one test against measurement (Sakano et al., arXiv:1205.3005)."}, "notes": ["The bands, and so the gap, were made self-consistent with spin–orbit coupling, with no atom moved.", "The crystal has an inversion, which with time reversal keeps every level twofold, so no band's spins are split.", "Coordinates of k are in the reciprocal axes of the conventional cell.", "The remaining notes are on the crystal's structure and ground state.", "The gap in r²SCAN is typically 20 to 30% too narrow, by our tests."], "structure": {"cell": {"a": 5.778, "b": 5.81, "c": 6.756, "beta": 113.35}, "sites": [["Na", "2a", 0, 0, 0], ["C", "2c", 0, 0, 0.5], ["O", "4i", 0.125, 0, 0.4015], ["Br", "2b", 0, 0.5, 0]], "relaxed_in": "r²SCAN", "starting_structure": "a calculated one from the Alexandria database"}, "values": {"r²SCAN_gap_without_the_coupling_eV": 4.67, "r²SCAN_gap_with_the_coupling_eV": 4.58, "valence_top_at": "zone-boundary point k = (0, 0, 0.5)", "conduction_bottom_at": "Γ", "valence_spin_splitting_meV": 0, "valence_spin_splitting_coefficient_α_eV_Å": 0, "conduction_spin_splitting_meV": 0, "conduction_spin_splitting_coefficient_α_eV_Å": 0}, "ground_state": {"method": "r²SCAN", "program": "dft", "energy_above_hull_meV_per_atom": 34, "magnetic_order": "none"}, "notes_on_the_results": {"notes": ["Without the coupling, neither edge is a threefold level that lies clear of the other bands, so no split-off energy is given."]}, "run_times": {"this_property": ["r²SCAN+SOC single point with band energies (5 atoms, 96 k-points, with a search for the band edges over many further k-points): 6 s on 16 vCPUs (Intel Xeon)."]}}